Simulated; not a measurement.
{"material": "amorphous Nb₀.₇Ti₀.₃O₁.₄₃N₀.₆₁ on Si", "family": "amorphous insulators on silicon, germanium and other cubic channels", "design": {"channel": "Si", "host": "Nb", "guest": "Ti", "share": 0.3, "nitrogen": 0.3}, "what": "one periodic stack of amorphous Nb₀.₇Ti₀.₃O₁.₄₃N₀.₆₁ and Si(001), with two interfaces", "formula": "Nb28Ti12N28O68Si88", "method": "A stack is periodic, with two abrupt interfaces on Si(001), and has no native oxide, interlayer, hydrogen or fixed charge. The insulator has just enough extra anions to take the electrons of the faces' cut bonds. The insulator was melted and quenched between the faces by the learned potential PET-MAD, with every mass set to 25 u, under restraints that keep the channel whole, its back bonds free of anions, the anions apart and the film unpolarised. Then r²SCAN relaxed it for up to about eight steps at one k-point, with the channel's inner planes held, and lined up the two sides by the potentials at their atoms. The insulator's edges are medians over 6 cells of the glass alone, which PET-MAD quenched and r²SCAN relaxed. They are from PBE0 with 1/ε∞ of exact exchange, in one snapshot of PET-MAD's zero-point and 300 K vibrations. The channel's edges are HSE06's at r²SCAN's lattice, with the valence edge raised as spin–orbit coupling raises r²SCAN's. The code is our DFT code, but for the channel's lattice and spin–orbit shift and the glass's ε∞, which are VASP's.", "check_against_measurements": {"summary": "This method failed its check, against internal photoemission from one group on 12 channels and photoemission from seven groups on silicon. Between channels, a change in the insulator's conduction edge over the channel's valence edge was 0.68 eV off (root mean square), where 0.5 was allowed and predicting no change gives 0.70. A change of insulator was 0.69 eV off for electrons, against 0.64, and 0.87 for holes, against 0.92. Without silica, both were about twice as far off as predicting no change. Against internal photoemission, the conduction edges of insulators other than silica lay 0.5 eV too low on silicon, on average, and 0.5 eV too high on germanium. Barriers for holes were 0.7 eV too high on average, and Al₂O₃'s and HfO₂'s on silicon 0.9 to 2.3 eV too high. Nine of the alloy channels weren't compared, SiGe among them. The channel's gap, which the barrier for electrons subtracts, is unchecked, as are the density, the permittivity and the bonds.", "properties": {}}, "caveats": ["The potential feels no long-range field, and it sets where the ions near the interface end up, and so the interface's dipole. Melting eight pairs again in r²SCAN moved their mean barriers by up to 0.7 eV, and the standard errors leave that out.", "A stack has a gap if r²SCAN gives it over 0.3 eV at its one k-point. The others are averaged in, and the mean is unsound if they are the majority.", "By our own rule, a cell is partly crystallised if its cations' strongest Bragg peak is over half a perfect crystal's. Glassy ones have 0.15 to 0.4 of it, and some lie between.", "The hybrid's gaps of these glasses can miss those of real films by about 2 eV either way. Silica's is 9.9 eV against a measured 8.9 (Afanas'ev and Stesmans, 2000)."], "this_stack": {"electron_barrier_ev": -0.097, "hole_barrier_ev": 2.167, "r2scan_gap_at_one_k_point_ev": 0.33}, "mean_of_all_stacks": {"electron_barrier_ev": null, "hole_barrier_ev": null, "percent_with_a_gap": 20.0}, "partly_crystallised": false, "strongest_bragg_peak_of_the_cations": 0.264, "mean_atom_of_the_channel_faces": {"bonds_to_insulator_anions": 2.062, "bonds_to_insulator_cations": 0.062, "bonds_along_the_face": 0.0, "share_with_under_four_bonds": 0.0}, "largest_force_left_ev_angstrom": 0.088, "quench_ps": 13.8, "structure_from_learned_potential": {"lattice_angstrom": [[10.88, 0.0, 0.0], [0.0, 10.88, 0.0], [0.0, 0.0, 32.192]], "sites_fractional": [["Si", 0.9769, 0.9779, 0.4127], ["Si", 0.2697, 0.2834, 0.4226], ["Si", 0.9653, 0.4782, 0.4263], ["Si", 0.2676, 0.7592, 0.4228], ["Si", 0.4738, 0.9735, 0.4238], ["Si", 0.7657, 0.2704, 0.4173], ["Si", 0.4852, 0.4741, 0.4297], ["Si", 0.7724, 0.778, 0.4234], ["Si", 0.1193, 0.383, 0.3822], ["Si", 0.3711, 0.1263, 0.3829], ["Si", 0.1273, 0.8651, 0.3781], ["Si", 0.381, 0.6181, 0.3835], ["Si", 0.6196, 0.379, 0.3788], ["Si", 0.8687, 0.1252, 0.3759], ["Si", 0.6249, 0.878, 0.3815], ["Si", 0.8711, 0.6256, 0.3823], ["Si", 0.0028, 0.2519, 0.3382], ["Si", 0.2489, 0.0012, 0.3385], ["Si", 0.998, 0.7435, 0.3378], ["Si", 0.2504, 0.5011, 0.3395], ["Si", 0.498, 0.2469, 0.3386], ["Si", 0.7439, 0.9989, 0.3365], ["Si", 0.5015, 0.7469, 0.3398], ["Si", 0.7475, 0.5033, 0.3382], ["Si", 0.125, 0.125, 0.2957], ["Si", 0.375, 0.375, 0.2957], ["Si", 0.125, 0.625, 0.2957], ["Si", 0.375, 0.875, 0.2957], ["Si", 0.625, 0.125, 0.2957], ["Si", 0.875, 0.375, 0.2957], ["Si", 0.625, 0.625, 0.2957], ["Si", 0.875, 0.875, 0.2957], ["Si", 0.0, 0.0, 0.2535], ["Si", 0.25, 0.25, 0.2535], ["Si", 0.0, 0.5, 0.2535], ["Si", 0.25, 0.75, 0.2535], ["Si", 0.5, 0.0, 0.2535], ["Si", 0.75, 0.25, 0.2535], ["Si", 0.5, 0.5, 0.2535], ["Si", 0.75, 0.75, 0.2535], ["Si", 0.125, 0.375, 0.2112], ["Si", 0.375, 0.125, 0.2112], ["Si", 0.125, 0.875, 0.2112], ["Si", 0.375, 0.625, 0.2112], ["Si", 0.625, 0.375, 0.2112], ["Si", 0.875, 0.125, 0.2112], ["Si", 0.625, 0.875, 0.2112], ["Si", 0.875, 0.625, 0.2112], ["Si", 0.0, 0.25, 0.169], ["Si", 0.25, 0.0, 0.169], ["Si", 0.0, 0.75, 0.169], ["Si", 0.25, 0.5, 0.169], ["Si", 0.5, 0.25, 0.169], ["Si", 0.75, 0.0, 0.169], ["Si", 0.5, 0.75, 0.169], ["Si", 0.75, 0.5, 0.169], ["Si", 0.125, 0.125, 0.1267], ["Si", 0.375, 0.375, 0.1267], ["Si", 0.125, 0.625, 0.1267], ["Si", 0.375, 0.875, 0.1267], ["Si", 0.625, 0.125, 0.1267], ["Si", 0.875, 0.375, 0.1267], ["Si", 0.625, 0.625, 0.1267], ["Si", 0.875, 0.875, 0.1267], ["Si", 0.0084, 0.9944, 0.0854], ["Si", 0.2438, 0.2534, 0.0832], ["Si", 0.9988, 0.4987, 0.0816], ["Si", 0.2502, 0.751, 0.0833], ["Si", 0.5004, 0.0, 0.0826], ["Si", 0.7535, 0.2445, 0.0846], ["Si", 0.505, 0.5015, 0.0845], ["Si", 0.752, 0.7491, 0.0838], ["Si", 0.117, 0.3725, 0.0368], ["Si", 0.3691, 0.1261, 0.042], ["Si", 0.1323, 0.8782, 0.0389], ["Si", 0.3779, 0.6257, 0.043], ["Si", 0.6221, 0.3631, 0.0427], ["Si", 0.8866, 0.1188, 0.0444], ["Si", 0.6288, 0.8731, 0.0406], ["Si", 0.8805, 0.6308, 0.0387], ["Si", 0.0173, 0.2134, 0.9947], ["Si", 0.2396, 0.0225, 0.9958], ["Si", 0.9873, 0.7781, 0.9967], ["Si", 0.2669, 0.4895, 0.0011], ["Si", 0.466, 0.2758, 0.003], ["Si", 0.7811, 0.9788, 0.0024], ["Si", 0.5252, 0.7234, 0.0006], ["Si", 0.7513, 0.5404, 0.9889], ["N", 0.931, 0.227, 0.9497], ["Nb", 0.2358, 0.1508, 0.6003], ["N", 0.2229, 0.477, 0.5308], ["Nb", 0.0925, 0.1753, 0.7272], ["O", 0.6639, 0.7088, 0.7797], ["O", 0.7799, 0.7744, 0.6861], ["N", 0.4758, 0.2454, 0.5214], ["Nb", 0.6742, 0.9406, 0.6726], ["Nb", 0.5645, 0.5603, 0.7788], ["Nb", 0.7968, 0.0676, 0.7771], ["N", 0.9493, 0.6737, 0.7792], ["O", 0.529, 0.5483, 0.8411], ["O", 0.5188, 0.2812, 0.683], ["Nb", 0.9284, 0.1636, 0.6275], ["O", 0.6162, 0.8471, 0.6264], ["Ti", 0.3755, 0.6706, 0.8394], ["Nb", 0.4835, 0.8136, 0.5876], ["Ti", 0.668, 0.8066, 0.8276], ["O", 0.7988, 0.5467, 0.9413], ["N", 0.7527, 0.3387, 0.5313], ["O", 0.7449, 0.5723, 0.5418], ["Nb", 0.1258, 0.621, 0.5078], ["N", 0.2821, 0.322, 0.8206], ["O", 0.517, 0.0069, 0.6883], ["Nb", 0.9866, 0.4985, 0.7495], ["Nb", 0.5907, 0.3809, 0.8592], ["O", 0.692, 0.2574, 0.9003], ["O", 0.0262, 0.9678, 0.5257], ["O", 0.1026, 0.0293, 0.8823], ["O", 0.0507, 0.0641, 0.4453], ["Ti", 0.8883, 0.6761, 0.6548], ["N", 0.3804, 0.498, 0.6574], ["O", 0.5553, 0.9993, 0.9002], ["N", 0.2482, 0.1723, 0.5391], ["Nb", 0.9387, 0.7766, 0.8268], ["O", 0.5321, 0.7185, 0.541], ["O", 0.9938, 0.268, 0.8592], ["O", 0.0036, 0.2303, 0.5114], ["O", 0.7203, 0.3914, 0.9988], ["O", 0.2022, 0.328, 0.904], ["O", 0.6722, 0.2148, 0.4538], ["O", 0.8038, 0.5747, 0.6233], ["Ti", 0.4114, 0.1384, 0.6916], ["Nb", 0.1626, 0.4031, 0.8509], ["O", 0.8412, 0.416, 0.7679], ["O", 0.9244, 0.0263, 0.5928], ["Ti", 0.3254, 0.4277, 0.9242], ["Nb", 0.4042, 0.0614, 0.5177], ["N", 0.8647, 0.3653, 0.4429], ["Nb", 0.9755, 0.1417, 0.8985], ["N", 0.0909, 0.2522, 0.6107], ["O", 0.5829, 0.3784, 0.7959], ["N", 0.3637, 0.3761, 0.9802], ["N", 0.4836, 0.7793, 0.9529], ["O", 0.1522, 0.5747, 0.7553], ["Nb", 0.3122, 0.3326, 0.5122], ["N", 0.2635, 0.5469, 0.8673], ["O", 0.4094, 0.6147, 0.7788], ["N", 0.7699, 0.445, 0.8558], ["O", 0.7335, 0.0665, 0.9643], ["O", 0.9452, 0.5751, 0.6991], ["Ti", 0.8468, 0.5701, 0.888], ["Ti", 0.4405, 0.3697, 0.6307], ["Nb", 0.1525, 0.7448, 0.7538], ["O", 0.0638, 0.7845, 0.8704], ["O", 0.2108, 0.2393, 0.4678], ["O", 0.708, 0.187, 0.74], ["O", 0.7514, 0.9529, 0.7304], ["O", 0.3779, 0.8598, 0.4293], ["N", 0.5736, 0.4923, 0.4755], ["N", 0.2885, 0.7865, 0.8868], ["N", 0.827, 0.2983, 0.6165], ["O", 0.9867, 0.1316, 0.6834], ["N", 0.1776, 0.9853, 0.6025], ["O", 0.3147, 0.3496, 0.5871], ["Nb", 0.7537, 0.4342, 0.5893], ["O", 0.13, 0.1178, 0.9802], ["O", 0.7762, 0.2011, 0.8192], ["Nb", 0.1146, 0.085, 0.4991], ["O", 0.8799, 0.8803, 0.434], ["O", 0.0117, 0.8328, 0.7233], ["N", 0.4403, 0.1894, 0.7532], ["O", 0.62, 0.6088, 0.9911], ["O", 0.9764, 0.7861, 0.625], ["Nb", 0.1563, 0.6594, 0.9104], ["O", 0.2441, 0.7424, 0.706], ["Ti", 0.2841, 0.6347, 0.6541], ["O", 0.0534, 0.7311, 0.9539], ["Ti", 0.8708, 0.3497, 0.8214], ["N", 0.9825, 0.4534, 0.5601], ["O", 0.5129, 0.7861, 0.8505], ["O", 0.0891, 0.7469, 0.5488], ["Ti", 0.8597, 0.8038, 0.7407], ["N", 0.7931, 0.7201, 0.86], ["O", 0.146, 0.5553, 0.6268], ["Nb", 0.5788, 0.2958, 0.7395], ["O", 0.8322, 0.0609, 0.8837], ["N", 0.2108, 0.696, 0.4666], ["O", 0.5599, 0.2278, 0.967], ["O", 0.0288, 0.4349, 0.8103], ["O", 0.0163, 0.5527, 0.8878], ["N", 0.4349, 0.9731, 0.5643], ["Nb", 0.3383, 0.1676, 0.8032], ["N", 0.8421, 0.892, 0.797], ["Nb", 0.1917, 0.9072, 0.8474], ["Ti", 0.7243, 0.231, 0.956], ["O", 0.2629, 0.9907, 0.4905], ["O", 0.3132, 0.9767, 0.9535], ["O", 0.5896, 0.4778, 0.7282], ["O", 0.2395, 0.1337, 0.6984], ["O", 0.5089, 0.0158, 0.4711], ["O", 0.4857, 0.412, 0.903], ["O", 0.0901, 0.8884, 0.7996], ["O", 0.76, 0.0611, 0.6508], ["O", 0.6523, 0.9911, 0.8204], ["O", 0.587, 0.417, 0.6026], ["Nb", 0.6148, 0.3227, 0.4961], ["N", 0.0032, 0.5244, 0.4759], ["O", 0.527, 0.2102, 0.8469], ["O", 0.3275, 0.0192, 0.8401], ["O", 0.8788, 0.8774, 0.9829], ["N", 0.3728, 0.3773, 0.4488], ["O", 0.3807, 0.1807, 0.6354], ["Nb", 0.9218, 0.3778, 0.5088], ["O", 0.1948, 0.1235, 0.7764], ["O", 0.0707, 0.343, 0.7296], ["N", 0.3591, 0.737, 0.6154], ["O", 0.7135, 0.7279, 0.4662], ["O", 0.2671, 0.7669, 0.8056], ["Nb", 0.4197, 0.8846, 0.9172], ["Nb", 0.6532, 0.0976, 0.8682], ["Nb", 0.1346, 0.4283, 0.588], ["O", 0.9529, 0.116, 0.7651], ["Ti", 0.6404, 0.6347, 0.5071], ["Nb", 0.0462, 0.8918, 0.5822], ["N", 0.2355, 0.5599, 0.9529]]}, "structure_after_r2scan": {"lattice_angstrom": [[10.88, 0.0, 0.0], [0.0, 10.88, 0.0], [0.0, 0.0, 32.192]], "sites_fractional": [["Si", 0.9769, 0.9754, 0.4137], ["Si", 0.266, 0.2805, 0.422], ["Si", 0.9656, 0.4789, 0.4265], ["Si", 0.2673, 0.7592, 0.423], ["Si", 0.4711, 0.9744, 0.4245], ["Si", 0.7675, 0.2686, 0.4183], ["Si", 0.4843, 0.4731, 0.4298], ["Si", 0.7713, 0.7785, 0.4241], ["Si", 0.1179, 0.3831, 0.3823], ["Si", 0.3701, 0.1257, 0.3832], ["Si", 0.1267, 0.8645, 0.3787], ["Si", 0.3811, 0.6185, 0.384], ["Si", 0.6212, 0.3777, 0.3798], ["Si", 0.8694, 0.1235, 0.3769], ["Si", 0.6237, 0.8793, 0.3826], ["Si", 0.8698, 0.626, 0.383], ["Si", 0.0017, 0.2511, 0.3382], ["Si", 0.2483, 0.0002, 0.3385], ["Si", 0.9973, 0.7434, 0.3379], ["Si", 0.2507, 0.5009, 0.3393], ["Si", 0.4983, 0.2468, 0.3388], ["Si", 0.744, 0.9985, 0.3369], ["Si", 0.5016, 0.7476, 0.3398], ["Si", 0.7474, 0.5031, 0.3383], ["Si", 0.125, 0.125, 0.2957], ["Si", 0.375, 0.375, 0.2957], ["Si", 0.125, 0.625, 0.2957], ["Si", 0.375, 0.875, 0.2957], ["Si", 0.625, 0.125, 0.2957], ["Si", 0.875, 0.375, 0.2957], ["Si", 0.625, 0.625, 0.2957], ["Si", 0.875, 0.875, 0.2957], ["Si", 0.0, 0.0, 0.2535], ["Si", 0.25, 0.25, 0.2535], ["Si", 0.0, 0.5, 0.2535], ["Si", 0.25, 0.75, 0.2535], ["Si", 0.5, 0.0, 0.2535], ["Si", 0.75, 0.25, 0.2535], ["Si", 0.5, 0.5, 0.2535], ["Si", 0.75, 0.75, 0.2535], ["Si", 0.125, 0.375, 0.2112], ["Si", 0.375, 0.125, 0.2112], ["Si", 0.125, 0.875, 0.2112], ["Si", 0.375, 0.625, 0.2112], ["Si", 0.625, 0.375, 0.2112], ["Si", 0.875, 0.125, 0.2112], ["Si", 0.625, 0.875, 0.2112], ["Si", 0.875, 0.625, 0.2112], ["Si", 0.0, 0.25, 0.169], ["Si", 0.25, 0.0, 0.169], ["Si", 0.0, 0.75, 0.169], ["Si", 0.25, 0.5, 0.169], ["Si", 0.5, 0.25, 0.169], ["Si", 0.75, 0.0, 0.169], ["Si", 0.5, 0.75, 0.169], ["Si", 0.75, 0.5, 0.169], ["Si", 0.125, 0.125, 0.1267], ["Si", 0.375, 0.375, 0.1267], ["Si", 0.125, 0.625, 0.1267], ["Si", 0.375, 0.875, 0.1267], ["Si", 0.625, 0.125, 0.1267], ["Si", 0.875, 0.375, 0.1267], ["Si", 0.625, 0.625, 0.1267], ["Si", 0.875, 0.875, 0.1267], ["Si", 0.0088, 0.9944, 0.0856], ["Si", 0.2439, 0.2528, 0.0832], ["Si", 0.9983, 0.4987, 0.0823], ["Si", 0.2497, 0.7518, 0.0836], ["Si", 0.4993, 0.0006, 0.0829], ["Si", 0.7524, 0.2455, 0.0851], ["Si", 0.5046, 0.5028, 0.0844], ["Si", 0.7507, 0.7498, 0.0842], ["Si", 0.1154, 0.3724, 0.0373], ["Si", 0.3684, 0.1253, 0.0416], ["Si", 0.1325, 0.8782, 0.0388], ["Si", 0.3766, 0.6272, 0.043], ["Si", 0.6204, 0.3631, 0.0436], ["Si", 0.8846, 0.1193, 0.0455], ["Si", 0.6264, 0.8735, 0.041], ["Si", 0.8782, 0.6301, 0.0399], ["Si", 0.015, 0.2126, 0.9959], ["Si", 0.2386, 0.0221, 0.9951], ["Si", 0.9845, 0.7778, 0.9986], ["Si", 0.2646, 0.4901, 0.0018], ["Si", 0.4637, 0.2783, 0.0032], ["Si", 0.7797, 0.9792, 0.0039], ["Si", 0.5247, 0.7234, 0.0007], ["Si", 0.7501, 0.5401, 0.9898], ["N", 0.9266, 0.2279, 0.9515], ["Nb", 0.2318, 0.1515, 0.5995], ["N", 0.2274, 0.4796, 0.5306], ["Nb", 0.0816, 0.1765, 0.7289], ["O", 0.6569, 0.7079, 0.7827], ["O", 0.7825, 0.7746, 0.687], ["N", 0.4745, 0.2482, 0.5218], ["Nb", 0.6677, 0.9377, 0.6729], ["Nb", 0.5573, 0.5626, 0.7799], ["Nb", 0.7885, 0.0607, 0.777], ["N", 0.9467, 0.6748, 0.7792], ["O", 0.525, 0.5518, 0.8422], ["O", 0.5068, 0.2791, 0.6844], ["Nb", 0.9305, 0.1649, 0.6263], ["O", 0.6116, 0.8433, 0.6262], ["Ti", 0.3733, 0.6768, 0.8411], ["Nb", 0.4779, 0.8162, 0.588], ["Ti", 0.6688, 0.8088, 0.8292], ["O", 0.7998, 0.5443, 0.9426], ["N", 0.7534, 0.343, 0.5319], ["O", 0.7301, 0.5764, 0.5443], ["Nb", 0.124, 0.6201, 0.5079], ["N", 0.2745, 0.3223, 0.8225], ["O", 0.5093, 0.0053, 0.6884], ["Nb", 0.9816, 0.5035, 0.7509], ["Nb", 0.5875, 0.3846, 0.8599], ["O", 0.693, 0.2586, 0.9015], ["O", 0.0183, 0.9662, 0.5255], ["O", 0.0968, 0.0333, 0.8859], ["O", 0.0537, 0.0606, 0.4462], ["Ti", 0.8871, 0.6758, 0.6554], ["N", 0.3756, 0.4982, 0.6591], ["O", 0.5572, 0.0009, 0.9014], ["N", 0.2459, 0.1763, 0.5387], ["Nb", 0.9318, 0.7748, 0.8286], ["O", 0.5202, 0.724, 0.5403], ["O", 0.9874, 0.2711, 0.861], ["O", 0.0002, 0.2258, 0.5136], ["O", 0.7183, 0.3914, 0.0001], ["O", 0.1969, 0.3342, 0.9052], ["O", 0.6739, 0.214, 0.4552], ["O", 0.8038, 0.5699, 0.6248], ["Ti", 0.4018, 0.1357, 0.6926], ["Nb", 0.1565, 0.4084, 0.8522], ["O", 0.8366, 0.4195, 0.7679], ["O", 0.9153, 0.0249, 0.5933], ["Ti", 0.3228, 0.4317, 0.9245], ["Nb", 0.4018, 0.063, 0.5187], ["N", 0.8675, 0.364, 0.4439], ["Nb", 0.9695, 0.1444, 0.8995], ["N", 0.0896, 0.2561, 0.6109], ["O", 0.5748, 0.3803, 0.7972], ["N", 0.361, 0.3779, 0.9811], ["N", 0.4823, 0.7799, 0.9533], ["O", 0.1501, 0.5735, 0.7591], ["Nb", 0.3136, 0.3348, 0.5099], ["N", 0.2626, 0.5498, 0.8689], ["O", 0.4042, 0.6244, 0.7814], ["N", 0.7651, 0.445, 0.8561], ["O", 0.7301, 0.0664, 0.966], ["O", 0.9535, 0.5767, 0.6986], ["Ti", 0.8437, 0.5707, 0.8884], ["Ti", 0.4341, 0.369, 0.6322], ["Nb", 0.1488, 0.7436, 0.7559], ["O", 0.0528, 0.7904, 0.8743], ["O", 0.2074, 0.2384, 0.4676], ["O", 0.6979, 0.1899, 0.7416], ["O", 0.7403, 0.9526, 0.731], ["O", 0.3759, 0.8606, 0.4315], ["N", 0.5668, 0.4921, 0.4772], ["N", 0.2797, 0.7878, 0.8889], ["N", 0.8247, 0.2974, 0.6165], ["O", 0.9803, 0.1375, 0.6833], ["N", 0.169, 0.9885, 0.6032], ["O", 0.3135, 0.3514, 0.5887], ["Nb", 0.7477, 0.4333, 0.5905], ["O", 0.1274, 0.1177, 0.981], ["O", 0.7722, 0.2017, 0.8205], ["Nb", 0.1123, 0.0838, 0.5004], ["O", 0.8795, 0.8797, 0.4358], ["O", 0.0172, 0.8429, 0.7261], ["N", 0.4324, 0.1887, 0.7551], ["O", 0.618, 0.6076, 0.9916], ["O", 0.971, 0.7873, 0.6249], ["Nb", 0.1518, 0.6616, 0.9115], ["O", 0.2383, 0.7348, 0.7078], ["Ti", 0.2788, 0.6353, 0.655], ["O", 0.0501, 0.7296, 0.9559], ["Ti", 0.8644, 0.3473, 0.8211], ["N", 0.9895, 0.4574, 0.5584], ["O", 0.5019, 0.7917, 0.8554], ["O", 0.0887, 0.7481, 0.5496], ["Ti", 0.8626, 0.8147, 0.7424], ["N", 0.7831, 0.7162, 0.8621], ["O", 0.1421, 0.5602, 0.6269], ["Nb", 0.5689, 0.2961, 0.7407], ["O", 0.8277, 0.06, 0.8845], ["N", 0.2086, 0.6955, 0.4668], ["O", 0.5598, 0.2306, 0.9681], ["O", 0.0219, 0.4348, 0.8114], ["O", 0.0172, 0.5544, 0.8879], ["N", 0.4309, 0.9789, 0.5669], ["Nb", 0.3292, 0.1674, 0.805], ["N", 0.8313, 0.8917, 0.7998], ["Nb", 0.1814, 0.909, 0.8502], ["Ti", 0.7237, 0.231, 0.9565], ["O", 0.2613, 0.9873, 0.4937], ["O", 0.3134, 0.9776, 0.9531], ["O", 0.5755, 0.4787, 0.7295], ["O", 0.2318, 0.1319, 0.7009], ["O", 0.506, 0.0181, 0.4719], ["O", 0.4856, 0.4157, 0.9044], ["O", 0.0765, 0.8926, 0.8042], ["O", 0.7528, 0.0574, 0.6518], ["O", 0.6422, 0.9995, 0.82], ["O", 0.5844, 0.4141, 0.6054], ["Nb", 0.6151, 0.3232, 0.4963], ["N", 0.0026, 0.5254, 0.4762], ["O", 0.5228, 0.2145, 0.8494], ["O", 0.3178, 0.0215, 0.8426], ["O", 0.8778, 0.8785, 0.9846], ["N", 0.3691, 0.3762, 0.4477], ["O", 0.3707, 0.1791, 0.6365], ["Nb", 0.9209, 0.375, 0.509], ["O", 0.1881, 0.123, 0.7781], ["O", 0.0683, 0.3435, 0.7317], ["N", 0.355, 0.7401, 0.6177], ["O", 0.7113, 0.7272, 0.4671], ["O", 0.2585, 0.7728, 0.8077], ["Nb", 0.4215, 0.8825, 0.916], ["Nb", 0.6507, 0.1, 0.8681], ["Nb", 0.138, 0.4319, 0.5881], ["O", 0.9452, 0.1242, 0.7664], ["Ti", 0.632, 0.6377, 0.5077], ["Nb", 0.0406, 0.8918, 0.5816], ["N", 0.2333, 0.5612, 0.954]]}, "definitions": "The barrier for holes is the channel's valence edge less the insulator's, and that for electrons is the insulator's conduction edge less the channel's. By our own rule, the glass's valence edge passes over one filled level for every 20 anions, which in oxides usually puts it 0.2 to 0.7 eV under the highest, and with nitrogen can put it further. Its conduction edge passes over up to as many empty levels that are spread over fewer than ten atoms.", "notes_on_the_results": {"why_null": "Most of this design's stacks have no gap, so charge can cross their interfaces and pin the line-up. The mean barriers are left null, as are those of each stack with no gap."}, "run_times": ["r²SCAN and HSE06 on the channel's crystal in our DFT code (8 atoms): 26 s on 16 vCPUs (Intel Xeon).", "melt, quench and vibrations of the glass with PET-MAD, 6 runs (104 atoms): 1,913 to 2,524 s each on 4 vCPUs (AMD EPYC).", "r²SCAN relaxation of the glass in our DFT code, 6 runs (104 atoms): 261 to 782 s each on 16 vCPUs (AMD EPYC, Intel Xeon).", "levels of the glass in our DFT code, once with HSE06 and twice with dielectric-dependent PBE0, 6 runs (104 atoms): 285 to 558 s each on 16 vCPUs (AMD EPYC, Intel Xeon).", "melt and quench of the insulator on the channel with PET-MAD, 10 runs (224 atoms): 581 to 1,327 s each on 16 vCPUs (AMD EPYC, Intel Xeon).", "r²SCAN relaxation of the stack in our DFT code, 10 runs (224 atoms): 144 to 467 s each on 16 vCPUs (AMD EPYC, Intel Xeon)."]}